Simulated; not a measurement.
{"formula": "RbKB2Br8", "space_group": "R-3", "property": "band gap", "method": {"name": "HSE06, without phonons or spin–orbit coupling, but for the values that name the coupling", "program": "dft"}, "notes": ["The change that spin–orbit coupling makes to the gap is from HSE06 made self-consistent with it."], "structure": {"cell": {"a": 6.638, "c": 28.656}, "sites": [["Rb", "3a", 0, 0, 0], ["K", "3b", 0, 0, 0.5], ["B", "6c", 0, 0, 0.2579], ["Br", "6c", 0, 0, 0.3281], ["Br", "18f", 0.0199, 0.4142, 0.4327]], "relaxed_in": "r²SCAN+rVV10", "starting_structure": "a calculated one from the Alexandria database"}, "values": {"band_gap_eV": 5.91, "gap_type": "direct", "valence_top_at": "Γ", "conduction_bottom_at": "Γ", "least_direct_gap_eV": 5.91, "band_gap_with_spin_orbit_eV": 5.78, "least_direct_gap_with_spin_orbit_eV": 5.78}, "ground_state": {"method": "r²SCAN+rVV10", "program": "dft", "energy_above_hull_meV_per_atom": 1, "band_gap_eV": 5.18, "magnetic_order": "none"}, "notes_on_the_results": {"on_the_method": {"known_error": "In our tests on ten ionic halides to which it gave 4 to 6 eV, HSE06 was 1.1 to 2.6 eV narrower than the measured band gap."}}, "run_times": {"this_property": ["HSE06 single point with band energies (12 atoms, 16 k-points, bands at 4 k-points): 24 s on 16 vCPUs (Intel Xeon).", "r²SCAN+SOC single point with band energies (12 atoms, 25 k-points, with a search for the band edges over many further k-points): 11 s on 16 vCPUs (Intel Xeon).", "HSE06+SOC single point (12 atoms, 16 k-points): 33 s on 16 vCPUs (Intel Xeon).", "r²SCAN single point, 2 runs (12 atoms): 13 s (32 k-points) and 21 s (108 k-points) on 4 vCPUs (Intel Xeon).", "r²SCAN single point with band energies (12 atoms, 32 k-points, bands at 50 k-points): 8 s on 16 vCPUs (Intel Xeon).", "r²SCAN single point with band energies (12 atoms, 32 k-points, bands at 3 k-points): 6 s on 4 vCPUs (AMD EPYC).", "Together these used 23 vCPU-minutes."]}}